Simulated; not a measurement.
{"material": "amorphous SiO₂/largely crystalline HfO₂ with an oxide layer of 50% Ho and 50% Tl", "family": "dipole layers between amorphous silica and largely crystalline hafnia", "design": {"dopant": "Ho", "codopant": "Tl", "share": 50}, "added_cations_1e14_per_cm2": {"Ho": 3.63, "Tl": 3.63}, "method": "Learned potentials made this structure. NEP89 quenched the two films, and PET-MAD relaxed them, and then, with every mass set to 25 u, melted the middle of the stack at 5000 K, held it at 3200 K for 4.5 ps, cooled it to 1400 K in 9 ps and then to 100 K, and relaxed it. r²SCAN in our DFT code at 500 eV (PAW, Γ point, dipole correction) then relaxed it for up to 12 steps, towards 0.12 eV/Å. Atoms tagged 0 stayed where the potentials put them, and those tagged 2 moved as one body. The undoped stacks' and crystalline oxides' values were calculated beforehand in our DFT code, with the same PAW files. A threshold shift is the vacuum step of a blank, which is the same stack with a layer of HfO₂, less this stack's. The learned potential is poor for open 4f shells, so it melted Y in place of Ho, and only the DFT relaxation tells the two apart. There Ho is trivalent, with its 4f electrons held in the core, so their levels are left out of the gap.", "check_against_measurements": "This method missed its check: for six elements, differences between mean shifts were 0.32 V off, where 0.25 was allowed and predicting no change gives 0.44. That supports a large change's direction, and not its size. The other quantities are unchecked. No measured shift was compared for Ho. No measured shift was compared for Tl.", "limits": "There is no silicon channel, gate metal or fixed charge, and the layer was put at the interface by hand. The potentials have no explicit long-range electrostatics. PET-MAD's energies favour large dipoles more than r²SCAN's do, so it probably exaggerates differences between layers. The slab's free faces can set its gap. The melt's height is fixed by an assumed volume for each oxide, which the added thickness mostly repeats.", "note": "This is one small glass. Its step scatters from glass to glass by 0.6 to 1.2 V, depending on the layer, so only the mean of many is a prediction. A state's shares are as our DFT code divides it among the atoms, and another division would give other shares.", "caution": "Some of these results are doubtful; see the notes after them.", "zero_of_the_shifts": "The blank only adds HfO₂ to HfO₂, which should shift nothing, yet its vacuum step lies 0.26 ± 0.05 V from that of the stack with no layer, for an unknown cause. So the zero of these shifts is unsure by about that much, and those from the blank were mostly more negative than the measured ones.", "threshold_shift_of_all_cells_V": {"mean": -0.807, "standard_error": 0.076, "cells": 126, "mean_from_the_stack_with_no_layer": -0.536}, "r2SCAN": {"vacuum_step_hafnia_less_silica_eV": -0.118, "slab_gap_eV": 3.279, "highest_filled_state_shares": {"O": 0.61, "Si": 0.0, "Hf": 0.04, "Tl": 0.34, "Ho": 0.01}, "lowest_empty_state_shares": {"O": 0.33, "Si": 0.02, "Hf": 0.04, "Tl": 0.59, "Ho": 0.01}, "threshold_shift_V": -1.27, "largest_force_left_eV_per_angstrom": 0.572, "dopants": {"Ho": {"effective_coordination_number": 5.11, "oxygen_bond_angstrom": 2.247, "share_of_its_oxygens_on_Si": 0.61, "share_of_its_oxygens_on_Hf": 0.44}, "Tl": {"effective_coordination_number": 2.27, "oxygen_bond_angstrom": 2.501, "share_of_its_oxygens_on_Si": 0.5, "share_of_its_oxygens_on_Hf": 0.5}}, "Si_O_Si_bridges": 44, "oxygens_on_one_Si": 8, "O_O_bonds": 0}, "structure_from_the_learned_potentials": {"cell_angstrom": [10.5, 10.5, 29.0], "elements": "O O O Si O O Si Si O O O O O O Si O O Si Si O O O Si O O Si Si Si Si O O O Si Si O O O O O O O O O Si O Si O O O O O O Si Si Si O Si O Si O Si O O Si O Si Si O O O O O O O Hf O O O Hf O O O Hf O O O O Hf Hf Hf O Hf Hf Hf O Hf Hf O Hf O Hf Hf O O O Hf Hf O O O O O Hf O O O Hf O O O Hf Hf O Hf O Hf Hf O O O O O O O O O Hf O O O O O O O Tl Ho O Ho Tl O O O Ho Tl O O Tl O O Ho", "tags": "0010101110110011100001100000111101010111100011001100110001111111000011002121222112111212221121211121112122122111121222122221211111122211222212121111111111111111", "positions_angstrom": [[1.993, 1.491, 8.828], [4.124, 2.274, 7.431], [1.74, 9.795, 11.93], [9.264, 4.665, 5.906], [8.546, 8.775, 9.828], [5.684, 2.677, 5.399], [4.644, 10.122, 9.475], [3.918, 6.206, 11.609], [8.507, 1.333, 15.798], [8.797, 4.752, 7.461], [8.274, 0.716, 10.392], [1.035, 5.641, 9.438], [2.145, 7.383, 7.891], [10.11, 0.345, 8.583], [6.1, 6.068, 9.599], [7.73, 0.687, 13.138], [3.06, 3.698, 9.704], [0.971, 0.713, 7.82], [4.201, 2.12, 5.825], [4.209, 0.537, 5.463], [8.827, 8.846, 5.916], [4.109, 2.869, 12.24], [8.724, 10.278, 9.174], [0.707, 1.694, 6.538], [6.186, 9.282, 5.896], [2.077, 8.446, 6.658], [9.853, 7.606, 6.226], [4.667, 9.713, 6.284], [5.015, 1.723, 11.642], [6.954, 6.9, 10.775], [9.159, 5.157, 11.812], [6.601, 4.656, 9.04], [0.854, 7.152, 8.856], [9.557, 3.813, 11.148], [7.365, 2.613, 7.53], [4.576, 5.99, 10.129], [4.688, 10.034, 7.872], [3.262, 9.38, 9.81], [3.243, 7.71, 11.74], [0.983, 8.118, 10.146], [1.693, 1.434, 13.386], [10.065, 7.369, 7.852], [2.804, 2.816, 5.252], [7.881, 3.848, 8.448], [4.614, 1.099, 10.165], [7.911, 1.516, 11.741], [1.689, 9.894, 7.263], [1.978, 3.761, 7.529], [0.714, 3.595, 11.02], [6.408, 7.295, 8.52], [3.549, 8.567, 5.983], [7.71, 10.076, 7.919], [1.631, 10.308, 13.462], [1.83, 4.563, 10.337], [2.926, 2.761, 8.398], [8.186, 3.61, 5.233], [1.425, 3.113, 6.144], [5.94, 9.363, 10.122], [6.32, 0.117, 13.866], [5.176, 0.489, 12.709], [7.019, 8.212, 9.764], [9.164, 2.494, 12.126], [6.546, 2.334, 11.461], [2.289, 8.744, 10.897], [9.304, 6.249, 5.49], [7.235, 2.443, 5.908], [7.643, 9.903, 6.309], [7.726, 0.898, 5.617], [8.835, 3.439, 9.704], [2.572, 5.239, 11.649], [0.268, 4.088, 5.573], [0.856, 7.983, 5.675], [8.206, 4.876, 23.714], [6.93, 8.15, 19.162], [1.661, 3.124, 23.338], [6.127, 3.498, 16.531], [8.203, 1.377, 23.71], [0.19, 10.125, 21.953], [9.576, 8.374, 22.239], [1.137, 0.355, 19.239], [2.962, 6.714, 14.72], [0.188, 3.126, 21.951], [5.32, 8.878, 18.102], [9.305, 10.056, 17.94], [8.758, 2.723, 17.842], [2.913, 10.132, 21.755], [6.611, 10.458, 18.094], [1.662, 10.125, 23.34], [1.662, 6.623, 23.334], [6.913, 6.624, 23.342], [3.705, 1.458, 20.148], [2.524, 3.318, 19.696], [4.328, 8.376, 22.236], [10.346, 1.278, 18.033], [2.956, 8.377, 23.706], [8.178, 9.868, 19.518], [3.075, 6.498, 19.634], [4.196, 8.495, 19.972], [6.909, 3.124, 23.339], [0.191, 9.994, 14.068], [8.1, 3.29, 19.643], [1.744, 3.474, 16.563], [0.513, 1.376, 23.766], [9.349, 8.35, 20.143], [2.956, 4.874, 23.705], [9.576, 1.375, 22.239], [7.01, 1.72, 16.958], [5.765, 8.378, 23.767], [5.438, 3.124, 21.948], [0.954, 2.979, 18.458], [9.058, 1.34, 20.021], [4.314, 6.092, 17.954], [5.328, 4.21, 18.24], [2.915, 6.626, 21.75], [3.248, 2.935, 15.281], [5.44, 6.626, 21.952], [4.323, 1.374, 22.239], [0.515, 4.877, 23.764], [1.692, 5.393, 16.842], [8.164, 10.125, 21.755], [6.911, 10.125, 23.339], [9.574, 4.875, 22.239], [8.206, 8.375, 23.712], [8.368, 6.595, 19.454], [0.515, 8.372, 23.765], [2.898, 10.246, 19.601], [2.944, 6.884, 16.637], [9.31, 4.864, 20.154], [7.006, 5.071, 19.04], [1.088, 1.336, 16.391], [9.135, 6.655, 17.71], [8.163, 6.625, 21.756], [0.19, 6.624, 21.945], [5.764, 4.875, 23.763], [6.344, 2.554, 18.961], [1.732, 5.14, 19.809], [4.327, 4.874, 22.234], [5.762, 1.374, 23.765], [2.909, 3.12, 21.752], [2.955, 1.376, 23.714], [4.242, 4.706, 20.112], [8.16, 3.128, 21.755], [3.874, 10.355, 17.832], [5.442, 10.126, 21.946], [8.838, 7.308, 12.774], [4.417, 8.059, 14.015], [2.281, 7.858, 18.345], [10.074, 1.568, 14.444], [6.12, 4.099, 13.887], [5.802, 0.862, 15.259], [3.49, 3.267, 17.921], [4.916, 6.122, 12.824], [3.486, 0.828, 15.847], [0.036, 8.296, 16.686], [6.378, 9.042, 13.984], [0.614, 3.561, 14.842], [8.882, 4.98, 16.091], [2.928, 9.798, 14.344], [4.705, 8.204, 16.335], [2.331, 3.465, 13.383]]}, "structure_after_r2SCAN": {"cell_angstrom": [10.5, 10.5, 29.0], "elements": "O O O Si O O Si Si O O O O O O Si O O Si Si O O O Si O O Si Si Si Si O O O Si Si O O O O O O O O O Si O Si O O O O O O Si Si Si O Si O Si O Si O O Si O Si Si O O O O O O O Hf O O O Hf O O O Hf O O O O Hf Hf Hf O Hf Hf Hf O Hf Hf O Hf O Hf Hf O O O Hf Hf O O O O O Hf O O O Hf O O O Hf Hf O Hf O Hf Hf O O O O O O O O O Hf O O O O O O O Tl Ho O Ho Tl O O O Ho Tl O O Tl O O Ho", "tags": "0010101110110011100001100000111101010111100011001100110001111111000011002121222112111212221121211121112122122111121222122221211111122211222212121111111111111111", "positions_angstrom": [[1.993, 1.491, 8.828], [4.124, 2.274, 7.431], [1.782, 9.84, 11.856], [9.264, 4.665, 5.906], [8.53, 8.784, 9.839], [5.684, 2.677, 5.399], [4.629, 10.107, 9.469], [3.851, 6.181, 11.686], [8.447, 1.128, 15.976], [8.797, 4.752, 7.461], [8.204, 0.728, 10.377], [1.018, 5.629, 9.411], [2.145, 7.383, 7.891], [10.11, 0.345, 8.583], [6.115, 6.062, 9.7], [7.591, 0.728, 13.13], [3.05, 3.71, 9.691], [0.971, 0.713, 7.82], [4.201, 2.12, 5.825], [4.209, 0.537, 5.463], [8.827, 8.846, 5.916], [3.898, 2.788, 12.192], [8.71, 10.287, 9.183], [0.707, 1.694, 6.538], [6.186, 9.282, 5.896], [2.077, 8.446, 6.658], [9.853, 7.606, 6.226], [4.667, 9.713, 6.284], [4.884, 1.715, 11.581], [6.946, 6.92, 10.87], [9.198, 5.174, 11.689], [6.638, 4.672, 9.093], [0.854, 7.152, 8.856], [9.528, 3.779, 11.104], [7.365, 2.613, 7.53], [4.605, 5.92, 10.254], [4.688, 10.034, 7.872], [3.269, 9.322, 9.772], [3.206, 7.69, 11.727], [0.971, 8.118, 10.134], [1.453, 1.377, 13.355], [10.065, 7.369, 7.852], [2.804, 2.816, 5.252], [7.881, 3.848, 8.448], [4.532, 1.108, 10.086], [7.781, 1.536, 11.707], [1.689, 9.894, 7.263], [1.978, 3.761, 7.529], [0.691, 3.546, 10.978], [6.388, 7.283, 8.606], [3.549, 8.567, 5.983], [7.71, 10.076, 7.919], [1.496, 10.258, 13.394], [1.802, 4.552, 10.316], [2.926, 2.761, 8.398], [8.186, 3.61, 5.233], [1.425, 3.113, 6.144], [5.936, 9.389, 10.139], [6.142, 0.084, 13.78], [5.07, 0.435, 12.572], [7.006, 8.21, 9.837], [9.054, 2.496, 12.086], [6.415, 2.345, 11.412], [2.29, 8.727, 10.874], [9.304, 6.249, 5.49], [7.235, 2.443, 5.908], [7.643, 9.903, 6.309], [7.726, 0.898, 5.617], [8.85, 3.378, 9.655], [2.499, 5.221, 11.646], [0.268, 4.088, 5.573], [0.856, 7.983, 5.675], [7.641, 4.681, 23.54], [6.418, 8.05, 19.106], [1.096, 2.928, 23.164], [5.627, 3.344, 16.411], [7.638, 1.182, 23.536], [-0.375, 9.929, 21.778], [9.011, 8.178, 22.065], [0.846, 0.848, 19.147], [2.484, 6.905, 14.551], [-0.377, 2.93, 21.777], [4.877, 8.809, 18.036], [9.135, 9.876, 17.974], [8.197, 2.732, 17.727], [2.348, 9.936, 21.581], [6.284, 10.311, 17.904], [1.097, 9.929, 23.166], [1.097, 6.428, 23.16], [6.348, 6.429, 23.168], [3.333, 1.26, 20.001], [1.849, 2.969, 19.496], [3.763, 8.181, 22.062], [9.78, 1.294, 17.738], [2.391, 8.181, 23.532], [7.782, 9.718, 19.37], [2.465, 6.243, 19.459], [3.667, 8.336, 19.789], [6.344, 2.928, 23.164], [0.026, 9.859, 13.869], [7.483, 3.161, 19.529], [1.249, 3.491, 16.348], [-0.052, 1.18, 23.592], [8.843, 8.123, 19.993], [2.392, 4.678, 23.53], [9.011, 1.179, 22.065], [6.622, 1.612, 16.856], [5.2, 8.183, 23.592], [4.873, 2.928, 21.774], [0.273, 3.068, 18.084], [8.507, 1.212, 19.816], [3.613, 5.769, 17.71], [4.721, 4.001, 18.11], [2.35, 6.431, 21.576], [2.882, 3.042, 15.139], [4.876, 6.431, 21.778], [3.758, 1.178, 22.064], [-0.05, 4.682, 23.59], [1.076, 5.41, 16.499], [7.599, 9.929, 21.581], [6.346, 9.929, 23.164], [9.009, 4.68, 22.065], [7.642, 8.179, 23.538], [7.765, 6.429, 19.324], [-0.05, 8.176, 23.591], [2.378, 10.152, 19.456], [2.403, 6.85, 16.471], [8.724, 4.701, 19.978], [6.355, 4.908, 18.943], [0.789, 1.255, 16.21], [8.493, 6.572, 17.554], [7.598, 6.429, 21.582], [-0.374, 6.428, 21.77], [5.199, 4.679, 23.589], [5.791, 2.33, 18.748], [1.171, 4.862, 19.617], [3.762, 4.679, 22.06], [5.197, 1.178, 23.591], [2.344, 2.925, 21.577], [2.39, 1.181, 23.54], [3.638, 4.458, 19.921], [7.595, 2.933, 21.58], [3.416, 10.244, 17.7], [4.878, 9.93, 21.772], [8.846, 7.176, 12.959], [4.214, 8.044, 14.098], [1.705, 7.717, 18.199], [9.808, 1.378, 14.337], [5.781, 4.028, 13.98], [5.619, 0.874, 15.124], [2.889, 2.938, 17.744], [4.74, 6.104, 12.981], [3.033, 0.958, 15.863], [-0.526, 8.144, 16.51], [6.205, 9.018, 13.944], [0.212, 3.419, 14.591], [8.44, 4.887, 16.0], [2.773, 9.851, 14.348], [4.361, 7.982, 16.317], [2.031, 3.382, 13.239]]}, "notes_on_the_results": {"known_limit": "Where our DFT code holds a lanthanide's 4f shell in the core, it uses pslibrary's PAW files with an added f projector. That projector was set by agreement with VASP, so a repeat in VASP isn't wholly independent. "}, "run_times": ["melt and quench of 2 cells with the learned potential PET-MAD, 64 runs (160 atoms): 2,707 to 10,926 s each on 4 vCPUs (AMD EPYC, Intel Xeon).", "r²SCAN relaxation in our DFT code, 126 runs (160 atoms): 123 to 1,698 s each on 16 vCPUs (AMD EPYC, Intel Xeon).", "HSE06 single point in our DFT code, 4 runs (160 atoms): 469 to 783 s each on 16 vCPUs (AMD EPYC, Intel Xeon)."]}